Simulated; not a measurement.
{"formula": "LiBeF3", "space_group": "C2/c", "property": "electric field gradients and quadrupole couplings", "method": {"name": "r²SCAN", "program": "dft", "known_error": "In our tests on 74 crystals, 83 quadrupole couplings of various elements lay typically 10% from the measured ones, and within 25% four times in five, though small ones can be far off."}, "notes": ["The gradients are for atoms at rest. Vzz is the tensor's principal value of largest size. A coupling is the size of eQVzz/h, for the isotope's tabulated quadrupole moment Q (Stone, IAEA, INDC(NDS)-0833, 2021). A site's number counts its element's sites in the structure's order.", "The remaining notes are on the crystal's structure and ground state.", "The gap of a halide in r²SCAN is typically 25 to 35% too narrow, by our tests."], "caution": "The crystal's structure or ground state is in some doubt; see the notes after the results.", "values": {"sites": {"Li1": {"Vzz_1e21_V_per_m2": 0.048, "asymmetry": 0.72, "Vzz_axis": "at 65° to its shortest bond (to F)", "isotope": "7Li", "quadrupole_coupling_size_MHz": 0.047, "highest_NQR_line_MHz": 0.025}, "Li2": {"Vzz_1e21_V_per_m2": -0.158, "asymmetry": 0.38, "Vzz_axis": "towards a neighbouring F", "isotope": "7Li", "quadrupole_coupling_size_MHz": 0.153, "highest_NQR_line_MHz": 0.078}, "Be": {"Vzz_1e21_V_per_m2": -0.29, "asymmetry": 0.38, "isotope": "9Be", "quadrupole_coupling_size_MHz": 0.371, "highest_NQR_line_MHz": 0.19}, "F1": {"Vzz_1e21_V_per_m2": 6.0, "asymmetry": 0.16}, "F2": {"Vzz_1e21_V_per_m2": 6.58, "asymmetry": 0.43}, "F3": {"Vzz_1e21_V_per_m2": 8.29, "asymmetry": 0.69}}}, "structure": {"cell": {"a": 9.14, "b": 8.508, "c": 4.825, "beta": 104.59}, "sites": [["Li", "4e", 0, 0.0997, 0.25], ["Li", "4e", 0, 0.7426, 0.25], ["Be", "8f", 0.2016, 0.4111, 0.2763], ["F", "8f", 0.1242, 0.0919, 0.6423], ["F", "8f", 0.1237, 0.2648, 0.1327], ["F", "8f", 0.1489, 0.4468, 0.5596]], "relaxed_in": "r²SCAN", "starting_structure": "a calculated one from the Alexandria database"}, "ground_state": {"method": "r²SCAN", "program": "dft", "energy_above_hull_meV_per_atom": 0, "magnetic_order": "none"}, "notes_on_the_results": {"notes": ["The remaining notes are on the crystal's structure and ground state.", "The crystal's relaxation moved far from the starting structure."]}, "run_times": {"this_property": ["r²SCAN single point with electric field gradients (20 atoms, 224 k-points): 3 s on 16 vCPUs (AMD EPYC)."]}}